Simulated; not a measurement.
{"formula": "TiNb2Sn", "space_group": "Ama2", "property": "altermagnetism and spin splitting", "method": {"name": "r²SCAN", "program": "dft", "known_error": "Its classing of a given order agreed with a second analysis for all 137 antiferromagnets in our tests, so it is as sure as the calculated order and structure."}, "notes": ["The values leave out spin–orbit coupling."], "caution": "The crystal's structure or ground state is in some doubt; see the notes after the results.", "values": {"is_altermagnet": false, "largest_spin_moment_within_a_sphere_μB": 0.36}, "structure": {"cell": {"a": 5.248, "b": 7.466, "c": 7.524}, "sites": [["Ti", "4b", 0.25, 0.1304, 0], ["Nb", "4a", 0, 0, 0.3899], ["Nb", "4b", 0.25, 0.3791, 0.2566], ["Sn", "4b", 0.25, 0.2565, 0.6318]], "relaxed_in": "r²SCAN", "starting_structure": "a calculated one from the Open Quantum Materials Database"}, "ground_state": {"method": "r²SCAN", "program": "dft", "energy_above_hull_meV_per_atom": 37, "magnetic_order": "antiferromagnetic", "kind_of_order_is_decided_in_this_method": false}, "notes_on_the_results": {"notes": ["In the calculated order, spins are parallel out to 3.27 Å, and opposed in half of the Ti–Ti pairs at 4.92 Å and in none at 5.25 Å. The real crystal's pattern can be another.", "It isn't an altermagnet, since a translation takes one spin's atoms to the other's, which makes the two spins' bands the same at every k-point. None of the orders that were searched is one.", "The remaining notes are on the crystal's structure and ground state.", "The magnetic order is undecided, since the lowest states are too close to rank with confidence. DFT often gives a metal weak moments that the real one lacks, so this one's may not be real."]}}